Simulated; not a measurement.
{"formula": "Ba4Zn3Ga5", "space_group": "P-6m2", "property": "electric field gradients and quadrupole couplings", "method": {"name": "r²SCAN", "program": "dft", "known_error": "In our tests on 74 crystals, none a known magnet or with a U, 83 quadrupole couplings lay typically 10% from the measured ones, but small ones can be far off, and in four salts with nearly degenerate d orbitals Fe's Mössbauer splittings were mostly 1.6 to 3 times too large."}, "caution": "Some of these results are doubtful; see the notes after them.", "structure": {"cell": {"a": 4.402, "c": 20.513}, "sites": [["Ba", "2g", 0, 0, 0.1253], ["Ba", "2g", 0, 0, 0.3747], ["Zn", "1c", "1/3", "2/3", 0], ["Zn", "2i", "2/3", "1/3", 0.2502], ["Ga", "1d", "1/3", "2/3", 0.5], ["Ga", "1e", "2/3", "1/3", 0], ["Ga", "1f", "2/3", "1/3", 0.5], ["Ga", "2h", "1/3", "2/3", 0.2501]], "relaxed_in": "r²SCAN", "starting_structure": "a calculated one, made by putting other elements into a structure from the Materials Project or the Crystallography Open Database and relaxing it with the learned potential PET-OMat"}, "values": {"sites": null}, "ground_state": {"method": "r²SCAN", "program": "dft", "energy_above_hull_meV_per_atom": 30, "magnetic_order": "ferrimagnetic", "kind_of_order_is_decided_in_this_method": false}, "notes_on_the_results": {"notes": ["The run for the nuclei lost most of the crystal's weak moments, so its values aren't those of the magnetic state.", "The gradients are for atoms at rest. Vzz is the tensor's principal value of largest size, in 10²¹ V/m², and η its asymmetry. C_Q is the size of eQVzz/h, for ⁶⁹Ga, which has spin 3/2 and Q = +171 mb (Stone, IAEA, INDC(NDS)-0833, 2021). A site's number counts its element's sites in the structure's order. None is given as a value, since a gradient at Ga didn't settle.", "At Ga1, Vzz = +3.23 along c and η = 0, so ⁶⁹Ga has C_Q = 13.4 MHz and its NQR line at 6.68 MHz. A coarser mesh of k-points changes it by 8%.", "The gradient at Ga2 didn't settle, since its Vzz of about −0.62 changes by 0.60 on a coarser mesh of k-points.", "At Ga3, Vzz = +3.49 along c and η = 0, so ⁶⁹Ga has C_Q = 14.4 MHz and its NQR line at 7.21 MHz. A coarser mesh of k-points changes it by 7%.", "The gradient at Ga4 didn't settle, since its Vzz of about −0.31 changes by 0.48 on a coarser mesh of k-points.", "By Löwdin's projections, Ga1's p orbital along the axis of Vzz holds 0.74 electrons, and the two across it 0.75 each on average; Ga3's p orbital along the axis of Vzz holds 0.74 electrons, and the two across it 0.75 each on average. These counts move charge from anions to cations, so they compare only between sites with like neighbours, and to about 0.03 electron. In our tests an imbalance of under 0.2 electron followed the gradient poorly.", "Vzz at other sites: Ba1 −11.8, Ba2 −8.75, Zn1 +5.29, Zn2 +5.63.", "At another element's site that isn't called unsure, a coarser mesh of k-points may change the gradient by up to a quarter, or by 0.04 × 10²¹ V/m² where it is small.", "The remaining notes are on the crystal's structure and ground state.", "The magnetic order is undecided, since a rougher run with opposed spins, which are slight within the atomic spheres, ended near or below parallel spins and wasn't followed up. DFT often gives a metal weak moments that the real one lacks, so this one's may not be real."]}, "run_times": {"this_property": ["r²SCAN single point with electric field gradients, 2 runs (12 atoms, spin-polarised): 2.6 min (363 k-points) and 5.7 min (900 k-points) on 16 vCPUs (AMD EPYC).", "r²SCAN single point, 2 runs (12 atoms, 363 k-points, spin-polarised): 59 s to 2.8 min each on 16 vCPUs (AMD EPYC).", "Together these used 3.2 vCPU-hours."]}}